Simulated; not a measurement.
{"series": "On bare α-Fe₂O₃(01-12), one Fe atom takes one hfac after another", "what_changes": "their number", "about": "These values are gathered from the members' own records, and the series may have further members that aren't given here. A pair of members is compared in the methods that have both. The methods disagree on it if two put it in opposite orders, each by more than any stated margin, and it's otherwise too close to tell if one is within that margin. Signs are counted likewise. A percentage is null where the mean size is within the margin. Agreement between methods doesn't show that they're right.", "quantities": [{"quantity": "the energy to take up the last ligand from its acid, in eV", "methods_and_checks": ["A model of a step in thermal atomic layer etching. Materials and reagents are varied systematically, so this pair needn't be a known or workable etch. Each value is the energy of its equation's right side less the left, so a large positive one is a very unfavourable step. What isn't in square brackets is a gas. Each gas is the one written molecule, though some would condense or form dimers, as those of Al and Ga do strongly. Plane-wave PAW DFT, with no zero-point terms. Learned potentials proposed the structures, r²SCAN+rVV10 converged them, and any other method is a single point on those. RPBE has no dispersion term, so can put a state that dispersion binds, as it does a large adsorbed molecule, far too high. This sort missed our check against whether acetylacetone etches oxide powders continuously, a little or not at all, which tests only an order. Over 9 cases, the energy of an atom's whole removal from one flat face in r²SCAN+rVV10 put 7 of 20 like pairs (35%) in the measured order, where the mark was 75% and chance gives 50%. So these energies alone don't tell which oxides an acid etches. No other acid was tested. Split afterwards, 4 of 6 pairs of one valence were right, but only 3 of the other 14. The likely reason is that these energies lack the entropy of the gas that is used up, and so favour a metal that takes more ligands. With two or more ligands on the atom, one search alone can miss a far lower form. "], "members": [{"member": "1", "note": "[surface] + Hhfac → [Fe with 1 hfac, 1 H]. hfac is hexafluoroacetylacetonate. HSE06-D3(BJ) is less sure here.", "r²SCAN+rVV10": -2.47, "HSE06-D3(BJ)": -2.29, "rev-vdW-DF2": -1.69, "RPBE": -0.39, "ωB97M-V": -2.75}, {"member": "2", "note": "[Fe with 1 hfac, 1 H] + Hhfac → [Fe with 2 hfac, 2 H]. With 2 hfac, the Fe atom has moved 2.1 Å from its site, and is already partly removed. hfac is hexafluoroacetylacetonate. By a learned potential, the surface with 2 hfac on its Fe atom and 2 H on its O atoms is metastable by about 0.8 eV. HSE06-D3(BJ) is less sure here. Its own record lists a doubt.", "r²SCAN+rVV10": -1.46, "HSE06-D3(BJ)": -1.32, "rev-vdW-DF2": -0.8, "RPBE": 0.43, "ωB97M-V": -1.76}, {"member": "3", "note": "[Fe with 2 hfac, 2 H] + Hhfac → [Fe with 3 hfac, 3 H]. With 2 hfac, the Fe atom has moved 2.1 Å from its site, and is already partly removed. With 3 hfac, the Fe atom has moved 2.2 Å from its site, and is already partly removed. hfac is hexafluoroacetylacetonate. By a learned potential, the surface with 2 hfac on its Fe atom and 2 H on its O atoms is metastable by about 0.8 eV. HSE06-D3(BJ) is less sure here. Its own record lists a doubt.", "r²SCAN+rVV10": -1.72, "HSE06-D3(BJ)": -1.34, "rev-vdW-DF2": -1.07, "RPBE": 0.65}], "agreement": {"margin": 0.03, "all methods but RPBE": {"on_each_member's_sign": {"agree": 3, "disagree": 0}, "on_each_pair's_order": {"agree": 2, "disagree": 0, "too_close_to_tell": 1}}, "all methods": {"on_each_member's_sign": {"agree": 1, "disagree": 2}, "on_each_pair's_order": {"agree": 2, "disagree": 1}}, "HSE06-D3(BJ) against r²SCAN+rVV10": {"on_each_member's_sign": {"agree": 3, "disagree": 0}, "on_each_pair's_order": {"agree": 2, "disagree": 0, "too_close_to_tell": 1}, "mean_difference": 0.233, "mean_absolute_difference_as_percent_of_the_mean_size": 12.4, "mean_absolute_difference_in_changes_between_members_as_percent_of_their_mean_size": 23.8}, "rev-vdW-DF2 against r²SCAN+rVV10": {"on_each_member's_sign": {"agree": 3, "disagree": 0}, "on_each_pair's_order": {"agree": 3, "disagree": 0}, "mean_difference": 0.697, "mean_absolute_difference_as_percent_of_the_mean_size": 37.0, "mean_absolute_difference_in_changes_between_members_as_percent_of_their_mean_size": 12.9}, "ωB97M-V against r²SCAN+rVV10": {"on_each_member's_sign": {"agree": 2, "disagree": 0}, "on_each_pair's_order": {"agree": 1, "disagree": 0}, "mean_difference": -0.29, "mean_absolute_difference_as_percent_of_the_mean_size": 14.8, "mean_absolute_difference_in_changes_between_members_as_percent_of_their_mean_size": 2.0}, "RPBE against r²SCAN+rVV10": {"on_each_member's_sign": {"agree": 1, "disagree": 2}, "on_each_pair's_order": {"agree": 2, "disagree": 1}, "mean_difference": 2.11, "mean_absolute_difference_as_percent_of_the_mean_size": 112.2, "mean_absolute_difference_in_changes_between_members_as_percent_of_their_mean_size": 47.5}}}]}